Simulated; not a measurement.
{"formula": "CdAl2TeO6", "space_group": "C2/c", "property": "electric field gradients and quadrupole couplings", "method": {"name": "r²SCAN", "program": "dft", "known_error": "In our tests on 74 crystals, 83 quadrupole couplings of various elements lay typically 10% from the measured ones, and within 25% four times in five, though small ones can be far off."}, "notes": ["The gradients are for atoms at rest. Vzz is the tensor's principal value of largest size. A coupling is the size of eQVzz/h, for the isotope's tabulated quadrupole moment Q (Stone, IAEA, INDC(NDS)-0833, 2021). A site's number counts its element's sites in the structure's order.", "Spin–orbit coupling is left out, which can move the gradients at and beside Te. In our tests it moved some heavy elements' by next to nothing, and Bi's in Bi₂Se₃ by over half.", "The remaining notes are on the crystal's structure and ground state.", "The gap in r²SCAN is typically 20 to 30% too narrow, by our tests."], "caution": "Some of these results are doubtful; see the notes after them.", "structure": {"cell": {"a": 10.198, "b": 9.066, "c": 5.71, "beta": 105.69}, "sites": [["Cd", "4e", 0, 0.0936, 0.25], ["Al", "8f", 0.2079, 0.4093, 0.2452], ["Te", "4e", 0, 0.7158, 0.25], ["O", "8f", 0.1086, 0.1256, 0.6648], ["O", "8f", 0.1186, 0.2523, 0.1006], ["O", "8f", 0.1757, 0.4547, 0.5204]], "relaxed_in": "r²SCAN", "starting_structure": "a calculated one from the Alexandria database"}, "values": {"sites": {"Cd": {"Vzz_1e21_V_per_m2": 7.33, "asymmetry": 0.29}, "Al": {"Vzz_1e21_V_per_m2": -2.33, "asymmetry": 0.93, "Vzz_axis": "at 22° to its shortest bond (to O)", "isotope": "27Al", "quadrupole_coupling_size_MHz": 8.26, "highest_NQR_line_MHz": 2.21}, "Te": {"Vzz_1e21_V_per_m2": -35.5, "asymmetry": 0.55}, "O1": {"Vzz_1e21_V_per_m2": 9.44, "asymmetry": 0.4, "isotope": "17O", "quadrupole_coupling_size_MHz": 5.84, "highest_NQR_line_MHz": 1.7}, "O2": {"Vzz_1e21_V_per_m2": -5.74, "asymmetry": 0.92, "isotope": "17O", "quadrupole_coupling_size_MHz": 3.55, "highest_NQR_line_MHz": 0.952}, "O3": {"Vzz_1e21_V_per_m2": 3.64, "asymmetry": 0.72, "isotope": "17O", "quadrupole_coupling_size_MHz": 2.25, "highest_NQR_line_MHz": 0.625}}}, "ground_state": {"method": "r²SCAN", "program": "dft", "energy_above_hull_meV_per_atom": 78, "magnetic_order": "none"}, "notes_on_the_results": {"notes": ["By Löwdin's projections, Al's p orbital along the axis of Vzz holds 0.42 electrons, and the two across it 0.42 each on average. These counts move charge from anions to cations, so they compare only between sites with like neighbours, and to about 0.03 electron. In our tests an imbalance of under 0.2 electron followed the gradient poorly.", "Where the asymmetry is near 1, Vzz's sign and axis say little."]}, "run_times": {"this_property": ["r²SCAN single point with electric field gradients (20 atoms, 180 k-points): 15 s on 16 vCPUs (Intel Xeon).", "r²SCAN single point (20 atoms, 180 k-points): 19 s on 16 vCPUs (Intel Xeon).", "Together these used 9.1 vCPU-minutes."]}}